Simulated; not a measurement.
{"formula": "SiC", "crystal": "4H-SiC", "space_group": "P6_3mc", "property": "how much a point defect lowers the lattice thermal conductivity", "of": {"defect": "Ta on C's site", "site": "2a (0, 0, 0.1874)", "charge": 1, "unpaired_electrons": 0, "guest's_distance_from_that_site_in_r²SCAN_Å": 0.95, "masses_amu": {"Ta": 180.9, "C": 12.0}, "1e20_per_cm3_as_percent_of_the_atoms": 0.1}, "series": ["Defects on C's site in 4H-SiC, at a charge of +1, as scatterers of heat", "Ta on C's site in 4H-SiC, at each charge, as a scatterer of heat", "Ta on C's site in different crystals, at a charge of +1, as a scatterer of heat"], "method": {"programs": "VASP 6.6.1 for the forces, phono3py 4.13 for three-phonon scattering and the Boltzmann equation, FourPhonon 1.3 for four-phonon scattering, and our own scripts for the sum over the three lowest branches, isotope scattering (by Tamura's formula), relaxations, force constants and T-matrix", "steps": ["The defect's spin and starting structure were taken from a separate search of ours in VASP, among several structures. By that search's energies in r²SCAN, set against HSE06's band edges, this is its stable charge for Fermi levels from 1.36 to 2.36 eV above the valence-band top, in a gap of 3.14 eV.", "It was relaxed in r²SCAN in supercells of 72 and 256 sites, and from r²SCAN's structure in HSE06 and in PBEsol in 72, each at that method's own lattice constants, in a uniform background charge. Since one k-point can distort a defect in the small supercell, r²SCAN relaxed it there with 3 symmetric ones, and the force that one alone then leaves was taken out of the other two methods' relaxations. Its distances and stretching constants are given for the large supercell in r²SCAN, and for the small one in the other two.", "In each of those, force constants were calculated for the guest and its first neighbours, and for any far-moved or spin-bearing atoms and their neighbours, by moves of ±0.02 Å, with symmetry used for equivalent atoms. In r²SCAN's small supercell that was done for the nearest 21 atoms, out to about the second neighbours, and every method takes the outer ones' part from there. HSE06 and PBEsol take the change from the small supercell to the large one from r²SCAN. Further out, to about 8 Å, the change in the force constants comes from the defect's strain and the pure crystal's third-order constants.", "Each phonon's rate of scattering is the T-matrix's, which holds to all orders for one defect in an endless crystal (after Mingo and others, 2010). It's averaged over the defect's orientations, multiplied by the concentration, and added to the phonon's other rates. A rate that is given for a frequency is a weighted mean over the phonons within about 12% of it, each scaled to it as the fourth power (or within about 20% and as the square, for the pure crystal's). So near a sharp resonance it can be far from the rate at that very frequency. Mass and bonds interfere, so their separate parts don't add up to the whole. A resonance here is a frequency at which one scattering channel's phase shift rises through an odd multiple of π/2, where that channel scatters as strongly as it can. It may be sharp or very broad, and is counted only if the shift goes on by at least 0.1π before it falls back. The shifts are found with the crystal's spectrum smoothed over about 0.2% of its highest frequency, so a resonance that needs a sharper feature of that spectrum, such as a flat band's edge, isn't counted. In 200 tests on coarser grids of frequencies and wavevectors, 96% gave the same result within 3%. In the others the lowest resonance moved by up to 60%, or was found on only one grid.", "The pure crystal was relaxed in each method, at 0 K and with no thermal expansion. HSE06's was relaxed in r²SCAN with the hybrid's change in the forces and stress added, as found in a supercell of 72 atoms.", "Its harmonic force constants come from moving each atom by ±0.02 Å, in r²SCAN in a supercell of 256 atoms. HSE06's and PBEsol's are those, plus the method's own difference from r²SCAN in 72 atoms. Each supercell has one k-point, away from Γ, and a cutoff of 420 eV. The dipoles' long-range part has VASP's Born charges in PBEsol, and the electronic permittivity in r²SCAN from our DFT code. It's multiplied by 1.02 in HSE06 and 0.92 in PBEsol, as fitted to their distant force constants.", "Its third- and fourth-order constants were fitted to the forces in small, randomly shaken supercells, in r²SCAN and in PBEsol. HSE06 has no fit of its own. It takes r²SCAN's, with the third order multiplied by 1.03, the ratio of the two methods' cubic forces in one shaken supercell.", "The conductivity is the lattice's alone, with three-phonon, four-phonon and natural isotope scattering, and is a mean over directions unless one is named. Relaxation times were summed over a mesh of 3,703 wavevectors, except in the three lowest branches, which our own script summed over 6,000 distinct ones that crowd towards Γ. There the three- and four-phonon rates are interpolated, with the three-phonon ones near Γ calculated on meshes two and four times as fine. For longer waves than were calculated, both are taken to fall as the square of the frequency. What the full solution of the Boltzmann equation adds to the relaxation times' result was taken from a mesh of 1,125 wavevectors, and the tunnelling between branches was added."], "known_error": "This method missed our pass mark against measurements at 300 K. For 11 impurities that give few free carriers, r²SCAN's added thermal resistivity is typically off by a factor of 1.6, either way, where the mark was 1.5. The worst three are off by 2.5 to 3, and the conductivity itself typically by 22%. Of 21 pairs of their samples that differ clearly, 15 are in the right order. A twelfth impurity gave no result. It's much worse for dopants that give free carriers. For five in Si, 3C-SiC and GaN, the measured added resistivity is typically four times r²SCAN's, and can be far more, probably because the carriers' own scattering is left out. So these values aren't those of a crystal with that many free carriers. The change in the force constants is cut off beyond the nearest atoms, in every method alike. Against r²SCAN's own forces for a frozen sound wave, on ten dopants, that put the bonds' part of the scattering off by about 10% in the middle of the acoustic band, and by a typical factor of 1.5 (2.7 at worst) at the lowest frequencies tested, either way. Against published calculations of 12 defects, r²SCAN's added resistivity is within 40% for nine. For three shallow dopants it's about two to four times smaller than theirs, which we haven't explained."}, "results": {"r²SCAN": {"mean_conductivity_at_300_K_without_free_carriers_W_per_m_K": {"pure": 412, "1e17 per cm³": 405, "1e18 per cm³": 364, "1e19 per cm³": 245, "1e20 per cm³": 91.4, "1e21 per cm³": 24.3}, "defects_per_cm3_that_lower_it_by": {"a tenth": 7.9e+17, "half": 1.7e+19}, "with_1e20_defects_per_cm3": {"fall_at_300_K_percent": 78, "added_thermal_resistivity_at_300_K_m_K_per_kW": 8.5, "conductivity_at_300_K_with_part_of_the_scattering_W_per_m_K": {"the change of mass alone": 124, "the change of the bonds alone": 184}, "other_conductivities_W_per_m_K": {"across c, at 300 K": {"pure": 438, "with_defects": 94.0}, "along c, at 300 K": {"pure": 360, "with_defects": 86.2}, "at 200 K": {"pure": 898, "with_defects": 126}, "at 400 K": {"pure": 260, "with_defects": 76.0}, "at 600 K": {"pure": 150, "with_defects": 59.2}, "with boundaries that limit free paths to 20 nm, at 300 K": {"pure": 32.1, "with_defects": 20.7}, "with boundaries that limit free paths to 100 nm, at 300 K": {"pure": 93.8, "with_defects": 36.8}, "with boundaries that limit free paths to 1000 nm, at 300 K": {"pure": 233, "with_defects": 51.7}}, "below_which_half_of_the_heat_is_carried_by_relaxation_times_at_300_K": {"frequency_THz": {"pure": 5.1}, "free_path_nm": {"pure": 700}}, "mean_scattering_rates_of_phonons_at_300_K_per_ns": {"2 THz": {"by_the_defects": 5.8, "by_their_mass_alone": 4.1, "by_their_bonds_alone": 0.44, "in_the_pure_crystal": 1.9}, "3 THz": {"by_the_defects": 170, "by_their_mass_alone": 49, "by_their_bonds_alone": 2.4, "in_the_pure_crystal": 6.6}, "4 THz": {"by_the_defects": 650, "by_their_mass_alone": 670, "by_their_bonds_alone": 8.8, "in_the_pure_crystal": 6.6}, "6 THz": {"by_the_defects": 120, "by_their_mass_alone": 150, "by_their_bonds_alone": 170, "in_the_pure_crystal": 22}, "8 THz": {"by_the_defects": 230, "by_their_mass_alone": 64, "by_their_bonds_alone": 210, "in_the_pure_crystal": 30}, "12 THz": {"by_the_defects": 180, "by_their_mass_alone": 80, "by_their_bonds_alone": 160, "in_the_pure_crystal": 100}}}, "lowest_resonance": {"frequency_THz": 3.4}, "the_guest's_neighbours": [{"to": "3 Si", "distance_Å": 2.29, "stretching_constant_eV_per_Å2": 20.0}, {"to": "1 C", "distance_Å": 2.38, "stretching_constant_eV_per_Å2": 5.7}, {"to": "2 C", "distance_Å": 2.39, "stretching_constant_eV_per_Å2": 5.0}, {"to": "1 Si", "distance_Å": 2.66, "stretching_constant_eV_per_Å2": 5.8}], "C's_neighbours_in_the_pure_crystal": [{"to": "4 Si", "distance_Å": 1.89, "stretching_constant_eV_per_Å2": 10.1}], "principal_stiffnesses_against_moving_that_atom_alone_eV_per_Å2": {"Ta": [18.4, 37.6, 37.7], "C in the pure crystal": [25.3, 25.3, 25.5]}}, "HSE06": {"mean_conductivity_at_300_K_without_free_carriers_W_per_m_K": {"pure": 454, "1e17 per cm³": 445, "1e18 per cm³": 396, "1e19 per cm³": 260, "1e20 per cm³": 94.3, "1e21 per cm³": 25.0}, "defects_per_cm3_that_lower_it_by": {"a tenth": 7e+17, "half": 1.5e+19}, "with_1e20_defects_per_cm3": {"fall_at_300_K_percent": 79, "added_thermal_resistivity_at_300_K_m_K_per_kW": 8.4, "conductivity_at_300_K_with_part_of_the_scattering_W_per_m_K": {"the change of mass alone": 129, "the change of the bonds alone": 190}, "other_conductivities_W_per_m_K": {"across c, at 300 K": {"pure": 482, "with_defects": 96.9}, "along c, at 300 K": {"pure": 396, "with_defects": 89.2}, "at 200 K": {"pure": 973, "with_defects": 129}, "at 400 K": {"pure": 287, "with_defects": 78.9}, "at 600 K": {"pure": 165, "with_defects": 61.8}, "with boundaries that limit free paths to 20 nm, at 300 K": {"pure": 33.0, "with_defects": 21.2}, "with boundaries that limit free paths to 100 nm, at 300 K": {"pure": 98.2, "with_defects": 37.5}, "with boundaries that limit free paths to 1000 nm, at 300 K": {"pure": 251, "with_defects": 52.6}}, "below_which_half_of_the_heat_is_carried_by_relaxation_times_at_300_K": {"frequency_THz": {"pure": 5.1}, "free_path_nm": {"pure": 820}}, "mean_scattering_rates_of_phonons_at_300_K_per_ns": {"2 THz": {"by_the_defects": 5.7, "by_their_mass_alone": 4.1, "by_their_bonds_alone": 0.46, "in_the_pure_crystal": 1.8}, "3 THz": {"by_the_defects": 150, "by_their_mass_alone": 49, "by_their_bonds_alone": 2.6, "in_the_pure_crystal": 6.0}, "4 THz": {"by_the_defects": 670, "by_their_mass_alone": 660, "by_their_bonds_alone": 9.7, "in_the_pure_crystal": 5.9}, "6 THz": {"by_the_defects": 130, "by_their_mass_alone": 150, "by_their_bonds_alone": 180, "in_the_pure_crystal": 20}, "8 THz": {"by_the_defects": 230, "by_their_mass_alone": 64, "by_their_bonds_alone": 210, "in_the_pure_crystal": 30}, "12 THz": {"by_the_defects": 180, "by_their_mass_alone": 80, "by_their_bonds_alone": 160, "in_the_pure_crystal": 91}}}, "lowest_resonance": {"frequency_THz": 3.5}, "the_guest's_neighbours": [{"to": "3 Si", "distance_Å": 2.28, "stretching_constant_eV_per_Å2": 20.6}, {"to": "1 C", "distance_Å": 2.36, "stretching_constant_eV_per_Å2": 6.3}, {"to": "2 C", "distance_Å": 2.37, "stretching_constant_eV_per_Å2": 5.2}, {"to": "1 Si", "distance_Å": 2.66, "stretching_constant_eV_per_Å2": 6.1}], "C's_neighbours_in_the_pure_crystal": [{"to": "4 Si", "distance_Å": 1.88, "stretching_constant_eV_per_Å2": 10.6}], "principal_stiffnesses_against_moving_that_atom_alone_eV_per_Å2": {"Ta": [18.8, 37.9, 38.4], "C in the pure crystal": [26.1, 26.1, 26.2]}}, "PBEsol": {"mean_conductivity_at_300_K_without_free_carriers_W_per_m_K": {"pure": 415, "1e17 per cm³": 406, "1e18 per cm³": 363, "1e19 per cm³": 241, "1e20 per cm³": 88.5, "1e21 per cm³": 23.6}, "defects_per_cm3_that_lower_it_by": {"a tenth": 7.3e+17, "half": 1.6e+19}, "with_1e20_defects_per_cm3": {"fall_at_300_K_percent": 79, "added_thermal_resistivity_at_300_K_m_K_per_kW": 8.9, "conductivity_at_300_K_with_part_of_the_scattering_W_per_m_K": {"the change of mass alone": 120, "the change of the bonds alone": 174}, "other_conductivities_W_per_m_K": {"across c, at 300 K": {"pure": 440, "with_defects": 90.9}, "along c, at 300 K": {"pure": 363, "with_defects": 83.6}, "at 200 K": {"pure": 888, "with_defects": 120}, "at 400 K": {"pure": 262, "with_defects": 73.8}, "at 600 K": {"pure": 151, "with_defects": 57.5}, "with boundaries that limit free paths to 20 nm, at 300 K": {"pure": 31.6, "with_defects": 20.4}, "with boundaries that limit free paths to 100 nm, at 300 K": {"pure": 92.0, "with_defects": 36.0}, "with boundaries that limit free paths to 1000 nm, at 300 K": {"pure": 230, "with_defects": 50.4}}, "below_which_half_of_the_heat_is_carried_by_relaxation_times_at_300_K": {"frequency_THz": {"pure": 4.9}, "free_path_nm": {"pure": 850}}, "mean_scattering_rates_of_phonons_at_300_K_per_ns": {"2 THz": {"by_the_defects": 7.4, "by_their_mass_alone": 5.0, "by_their_bonds_alone": 0.52, "in_the_pure_crystal": 2.2}, "3 THz": {"by_the_defects": 320, "by_their_mass_alone": 69, "by_their_bonds_alone": 3.0, "in_the_pure_crystal": 6.0}, "4 THz": {"by_the_defects": 390, "by_their_mass_alone": 760, "by_their_bonds_alone": 12, "in_the_pure_crystal": 5.8}, "6 THz": {"by_the_defects": 130, "by_their_mass_alone": 120, "by_their_bonds_alone": 240, "in_the_pure_crystal": 23}, "8 THz": {"by_the_defects": 210, "by_their_mass_alone": 60, "by_their_bonds_alone": 190, "in_the_pure_crystal": 35}, "12 THz": {"by_the_defects": 170, "by_their_mass_alone": 86, "by_their_bonds_alone": 150, "in_the_pure_crystal": 100}}}, "lowest_resonance": {"frequency_THz": 3.4}, "the_guest's_neighbours": [{"to": "3 Si", "distance_Å": 2.3, "stretching_constant_eV_per_Å2": 18.6}, {"to": "1 C", "distance_Å": 2.35, "stretching_constant_eV_per_Å2": 6.1}, {"to": "2 C", "distance_Å": 2.36, "stretching_constant_eV_per_Å2": 5.1}, {"to": "1 Si", "distance_Å": 2.67, "stretching_constant_eV_per_Å2": 5.2}], "C's_neighbours_in_the_pure_crystal": [{"to": "4 Si", "distance_Å": 1.89, "stretching_constant_eV_per_Å2": 10.2}], "principal_stiffnesses_against_moving_that_atom_alone_eV_per_Å2": {"Ta": [16.4, 35.2, 35.7], "C in the pure crystal": [24.3, 24.3, 24.3]}}}, "agreement": "At 300 K, 1e20 of these defects per cm³ lower the mean conductivity by 78% in r²SCAN, 79% in HSE06 and 79% in PBEsol. So the methods agree closely on the added resistivity, whose largest value is 1.06 times the smallest. Beside that of the C that it replaces, the guest's mean stiffness is 23% higher in r²SCAN, 21% higher in HSE06 and 20% higher in PBEsol. In every method the change of mass alone scatters more than that of the bonds. The lowest resonance is at 3.4 THz in r²SCAN, 3.5 THz in HSE06 and 3.4 THz in PBEsol.", "structure": {"host": {"cell_in_Å": {"r²SCAN": {"a": 3.076, "c": 10.071}, "HSE06": {"a": 3.069, "c": 10.048}, "PBEsol": {"a": 3.079, "c": 10.08}}, "sites_in_r²SCAN": [["Si", "2a", 0.0, 0.0, 0.0], ["Si", "2b", 0.3333, 0.6667, 0.25], ["C", "2a", 0.0, 0.0, 0.1874], ["C", "2b", 0.3333, 0.6667, 0.4381]], "starting_structure": "a calculated one from the Alexandria database"}, "the_guest's_place_in_r²SCAN_as_fractions_of_the_cell": [0.333, 0.166, 0.155], "nearby_atoms_in_r²SCAN_in_Å_from_the_guest_with_x_along_a_and_y_in_the_plane_of_a_and_b": [["Ta", 0.0, 0.0, 0.0], ["Si", -0.92, -0.53, -2.03], ["Si", -0.9, 1.72, 1.21], ["Si", 1.04, -1.64, 1.21], ["C", 0.76, 0.44, -2.21], ["C", 2.32, -0.45, 0.34], ["C", 0.77, 2.24, 0.34], ["Si", -2.17, -1.25, 0.9], ["Si", 2.33, -0.47, -1.59], ["Si", 0.75, 2.25, -1.59], ["Si", 2.33, 1.35, 1.01], ["C", -2.39, 2.32, 0.32], ["C", 0.81, -3.22, 0.32], ["C", -2.41, 0.49, -2.29], ["C", -0.78, -2.33, -2.29]]}, "notes": {"on all the methods": ["These values are for this defect alone, spread at random, with no clusters or precipitates. The higher concentrations may be far more than the crystal can dissolve.", "A charged defect comes with free carriers or with other defects that balance its charge, and their own scattering is left out, as is any heat that carriers conduct. For a shallow dopant, the free carriers can scatter more than the dopant does.", "The charge's pull on the ions is included only within the supercell. In 16 tests in r²SCAN, carrying it on to 11 Å by Coulomb's law typically raised the added resistivity by about 10% (from −4 to +21%), so it's probably a little low here, unless other charges screen that pull. The rates at the lowest frequencies typically rose by half, and at most nearly threefold, while some others fell. In 56 more tests it moved the lowest resonance by over 10% in about a tenth, and at most by a factor of two.", "In r²SCAN the guest has moved 0.9 Å off the site of the C that it replaces, so it isn't a plain substitution.", "Spin–orbit coupling is left out.", "In r²SCAN, the added resistivity at 1e20 per cm³ changes by 5.4% without the finest mesh of wavevectors, by relaxation times, and by 0.91% if the second neighbours' own force constants come from the strain alone.", "In the small supercell, one k-point leaves a force of up to 0.26 eV/Å in r²SCAN on the structure that was relaxed with several. So the defect feels its periodic images strongly there, and the other methods' differences from r²SCAN are less sure.", "The pure crystal's own force constants and scattering rates were calculated once beforehand, in 392 core-hours, which the runs below leave out.", "VASP prints its BRMIX warning once in a charged cell's first, rough run, since that starts from neutral atoms' density. That one is harmless."]}, "run_times": ["r²SCAN relaxation in VASP, 2 runs (72 to 256 atoms): 273 to 1,541 s each on 32 vCPUs (AMD EPYC, Intel Xeon).", "r²SCAN relaxation in VASP (72 atoms): 57 s on 16 vCPUs (AMD EPYC).", "r²SCAN force constants in VASP, 2 runs (72 atoms): 466 to 1,771 s each on 16 vCPUs (AMD EPYC).", "the change in the force constants, and the supercell's stability, 4 runs: 1 to 2 s each on 4 vCPUs (AMD EPYC).", "r²SCAN force constants in VASP, 9 runs (256 atoms): 1,113 to 2,690 s each on 32 vCPUs (AMD EPYC, Intel Xeon).", "the T-matrix, and the Boltzmann equation in phono3py, 3 runs: 275 to 296 s each on 16 vCPUs (AMD EPYC, Intel Xeon).", "the scattering's phase shifts, for any resonances, 3 runs: 66 to 72 s each on 16 vCPUs (Intel Xeon).", "HSE06 relaxation in VASP (72 atoms): 265 s on 16 vCPUs (Intel Xeon).", "HSE06 force constants in VASP, 2 runs (72 atoms): 1,859 to 1,882 s each on 16 vCPUs (AMD EPYC, Intel Xeon).", "PBEsol relaxation in VASP (72 atoms): 89 s on 16 vCPUs (Intel Xeon).", "PBEsol force constants in VASP (72 atoms): 893 s on 16 vCPUs (Intel Xeon)."]}